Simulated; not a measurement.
{"formula": "Cu(O2)F", "space_group": "C222_1", "property": "band gap", "method": {"name": "HSE06, without phonons or spin–orbit coupling, but for the values that name the coupling", "program": "dft", "known_error": "In our one test on a compound with trivalent Cu, Ag or Au, the mixed-valent AgO, HSE06's gap was a few tenths of an eV narrower than the measured one, though it often overstates other metals' gaps between d levels."}, "notes": ["If this gap lies between the filled and the empty d levels of Cu, HSE06 may overstate it, since in pyrite it sets such levels over 1 eV farther apart than GW does (Zhang and Jiang, 2021, Front. Chem. 9, 747972).", "HSE06's band edges were sought on its k-mesh, at points where the ground state's bands lie at or near their edges, and where its own levels pointed to a narrower gap. So a place that symmetry doesn't fix is usually taken from those bands, and is only rough.", "The change that spin–orbit coupling makes to the gap is from HSE06 made self-consistent with it.", "Coordinates of k are in the reciprocal axes of the conventional cell.", "The remaining notes are on the crystal's structure and ground state.", "r²SCAN+rVV10 puts Cu's and Ag's filled d levels too high, so such a compound's gap is typically 0.8 to 1.5 eV too narrow, and can close."], "caution": "The crystal's structure or ground state is in some doubt; see the notes after the results.", "structure": {"cell": {"a": 5.737, "b": 6.263, "c": 4.546}, "sites": [["Cu", "4b", 0, 0.2145, 0.25], ["O", "8c", 0.1361, 0.3974, 0.9781], ["F", "4a", 0.1224, 0, 0]], "relaxed_in": "r²SCAN+rVV10", "starting_structure": "a calculated one from the Open Quantum Materials Database"}, "values": {"band_gap_eV": 0.49, "gap_type": "indirect", "valence_top_at": "zone-boundary point k = (0, 1, 0)", "conduction_bottom_at": "near k = (0, 0.25, 0)", "least_direct_gap_eV": 1.01, "least_direct_gap_at": "near k = (0, 0.33, 0)", "band_gap_with_spin_orbit_eV": 0.48, "least_direct_gap_with_spin_orbit_eV": 0.98}, "ground_state": {"method": "r²SCAN+rVV10", "program": "dft", "energy_above_hull_meV_per_atom": 129, "band_gap_eV": 0.0, "magnetic_order": "none"}, "notes_on_the_results": {"notes": ["In hindsight, the test on AgO probably shows no error of HSE06's.", "The remaining notes are on the crystal's structure and ground state.", "The crystal's relaxation began in space group P2_1 with 8 atoms in the primitive cell, and ended within 0.03 Å of the higher symmetry of space group C222_1.", "The crystal's strongest bonds, judged by their lengths, formed layers before its relaxation, and now form a three-dimensional network.", "Another structure of this formula, one from the Materials Project in space group Pmn2_1, lies 8 meV per atom below the crystal."]}, "run_times": {"this_property": ["HSE06 single point with band energies (8 atoms, 216 k-points, bands at 2 k-points): 15 s on 16 vCPUs (AMD EPYC).", "HSE06 single point (8 atoms, 216 k-points): 15 s on 16 vCPUs (AMD EPYC).", "r²SCAN+SOC single point with band energies (8 atoms, 320 k-points, with a search for the band edges over many further k-points): 16 s on 16 vCPUs (AMD EPYC).", "HSE06+SOC single point with band energies, 2 runs (8 atoms, 216 k-points): 2.0 min (bands at 3 k-points) and 2.2 min (bands at 7 k-points) on 16 vCPUs (AMD EPYC).", "r²SCAN single point, 2 runs (8 atoms): 8 s (120 k-points) and 21 s (1,152 k-points) on 4 vCPUs (AMD EPYC).", "r²SCAN single point with band energies, 2 runs (8 atoms, 600 k-points): 10 s (bands at 406 k-points) and 17 s (bands at 1,341 k-points) on 16 vCPUs (AMD EPYC).", "r²SCAN single point with band energies, 2 runs (8 atoms, 600 k-points): 11 s (bands at 7 k-points) and 16 s (bands at 11 k-points) on 4 vCPUs (AMD EPYC).", "Together these used 90 vCPU-minutes."]}}